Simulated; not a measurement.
{"formula": "ReO2", "space_group": "Pbcn", "property": "band gap and magnetic moments under pressure", "method": {"name": "r²SCAN, from cells of slightly less and more volume with the shape and atoms relaxed, at 0 K", "program": "dft", "known_error": "In our tests of r²SCAN on nine mostly stiff crystals without moments, the gap's dE/d ln V was on average 1.0 eV from the measured one and its dE/dP 7 meV per GPa, though a soft crystal's error per GPa can be many times that, and those tests say nothing of a magnet's slopes."}, "notes": ["The slopes leave out spin–orbit coupling, which can change them.", "The remaining notes are on the crystal's structure and ground state.", "The magnetic orders were compared without spin–orbit coupling, which is strong on Re, and can change which is lowest.", "r²SCAN can choose the wrong magnetic order, or give one to a crystal that really has none."], "caution": "The crystal's structure or ground state is in some doubt; see the notes after the results.", "structure": {"cell": {"a": 4.831, "b": 5.659, "c": 4.564}, "sites": [["Re", "4c", 0, 0.1069, 0.25], ["O", "8d", 0.2584, 0.1396, 0.5907]], "relaxed_in": "r²SCAN", "starting_structure": "a measured one from the Crystallography Open Database"}, "values": {"gap_slope_with_pressure_meV_per_GPa": -8.2, "gap_slope_with_log_volume_eV": 2.39, "least_direct_gap_slope_with_log_volume_eV": 1.61, "log_moment_slope_with_log_volume": 2.71, "hydrostatic_bulk_modulus_GPa": 291}, "ground_state": {"method": "r²SCAN", "program": "dft", "energy_above_hull_meV_per_atom": 0, "band_gap_eV": 0.18, "band_gap_with_spin_orbit_eV": 0.1, "magnetic_order": "antiferromagnetic"}, "notes_on_the_results": {"notes": ["With 1% less and more volume (steps of 0.01 in ln V), and the shape and atoms relaxed, in the same magnetic order, the pressure changes by +2.98 and −2.85 GPa, which is a bulk modulus of 291 GPa. Each 1% of volume changes a by 0.41%, b by 0.27% and c by 0.32%.", "The r²SCAN gap changes by −23 meV when squeezed and by +24 meV when stretched, so dE/d ln V is 2.39 eV and dE/dP is −8.2 meV per GPa.", "The least direct gap changes by −16 meV when squeezed and by +16 meV when stretched, so its dE/d ln V is 1.61 eV and its dE/dP is −5.5 meV per GPa.", "The integral of the spin density's size, which is 0.21 μB per atom, changes by −2.67% when squeezed and by +2.75% when stretched, so d ln m/d ln V is 2.71.", "The remaining notes are on the crystal's structure and ground state.", "Without a U, the gap in r²SCAN of a compound with moments on an open d shell can be several times too narrow."]}, "run_times": {"this_property": ["r²SCAN relaxation in a fixed cell, 6 runs (12 atoms, 300 k-points, spin-polarised): from 11 s (1 step) to 28 s (5 steps) on 16 vCPUs (AMD EPYC), summing to 2.0 min.", "r²SCAN single point with band energies, 3 runs (12 atoms, 300 k-points, spin-polarised): from 21 s (bands at 193 k-points) to 24 s (bands at 187 k-points) on 16 vCPUs (AMD EPYC), summing to 66 s.", "Together these used 50 vCPU-minutes."]}}